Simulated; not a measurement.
{"reaction": "[In(OMe)3]2 → 2 In(OMe)3", "what": "Splitting the dimer of trimethoxoindium, in the gas", "ligands": {"OMe": "methoxo"}, "about": "Each species is calculated as one uncharged molecule in vacuum, in its lowest form found, whatever its form in a real solid, liquid or vapour. Molecules are chosen to fill series, and some have never been made.", "series": ["Splitting the dimer of M(OMe)3, in the gas", "Splitting the dimer of InZ3, in the gas"], "method": {"program": "The DFT code, in Gaussian basis sets, with all electrons and scalar relativity (X2C).", "structures": "Shapes, conformers and spins were searched with the learned potential OrbMol-v2. The lowest few of each spin were then relaxed in PBE0-D3(BJ), which also gave the harmonic vibrations. That used x2c-TZVPPall on C and H, and the energies' basis on other atoms.", "energies": "Single points on those structures, each with a search for lower electronic states, in x2c-TZVPPall (quadruple zeta from K on) with added diffuse functions, and with no counterpoise correction. Open shells are unrestricted, and so is a singlet where that lowers it. Each species has the spin that is lowest in ωB97M-V, which is the main method. ωB97M(2) is a double hybrid.", "CCSD(T)": "On restricted Hartree–Fock orbitals, in x2c-TZVPPall, plus MP2's change on going to x2c-QZVPPall with added diffuse functions. Hf to Hg instead have cc-pwCVTZ-PP and cc-pwCVQZ-PP, with core potentials. The valence is correlated, with any shells just under it, and the rest is frozen. It isn't extrapolated to a complete basis.", "thermal_terms": "An ideal gas at 1 bar, of rigid rotors with PBE0-D3(BJ)'s unscaled harmonic vibrations. The entropy of modes under about 100 cm⁻¹ is damped by Grimme's formula. Only one conformer counts, so entropies and free energies of floppy molecules are rough. All the methods share these terms, and the spin–orbit shift.", "charges_and_bond_orders": "Intrinsic charges and spin populations come from the DFT code's own form of intrinsic atomic orbitals, and bond orders are Wiberg–Mayer indices in similar orbitals.", "spin_orbit_coupling": "Its shift is that of self-consistent two-component PBE0, in a triple-zeta basis with spin–orbit core potentials on heavy atoms. A light degenerate radical has its first-order lowering instead, and a free F, Cl or Br atom has its hydride's shift plus that lowering (an atom's from the DFT code's built-in PBE atom)."}, "check_against_measurements": "This reaction counts as unchecked, as the check had too few cases like it. On 20 measured enthalpies of splitting dimers (halides of Li, Na, K, Al, Ga, In, Sn and Fe, and Al2Me6), ωB97M-V is off by a mean of 5 kJ/mol (3.1%), and passes the marks that were set beforehand.", "check_of_the_search": "Of 139 random reactions that were searched again, with 2.5 times the effort and other random starts, 0 of 263 species and 2 of 32 saddles came out over 4 kJ/mol lower. The largest fall in a barrier was 41 kJ/mol (13%). The reaction enthalpies moved by a mean of 0.1 kJ/mol (0.04%). That leaves out 1 whose repeat hadn't ended.", "products_less_reactants": {"enthalpy_at_298_K_kJ_per_mol": {"ωB97M-V": 230.1, "PBE0-D3(BJ)": 216.4, "r²SCAN-D4": 222.0, "ωB97M(2)": 228.4, "CCSD(T)": 232.5}, "agreement": "The 5 values agree on its sign. They span 16 kJ/mol, or 7% of ωB97M-V's.", "its_parts_kJ_per_mol": {"ωB97M-V electronic energy": 236.7, "spin–orbit shift": -0.2, "PBE0-D3(BJ) zero-point energy": -7.1, "heating to 298 K": 0.8}, "PBE0-D3(BJ)_entropy_at_298_K_J_per_mol_K": 193, "ωB97M-V_Gibbs_energy_at_1_bar_kJ_per_mol": {"298 K": 173, "500 K": 133, "700 K": 96}, "D3(BJ)_dispersion's_part_of_PBE0's_value_kJ_per_mol": 29.0}, "ceilings_on_the_rate": {"method": "A rough ceiling, as no path was searched: the equilibrium constant, times the rate at which the two products would rejoin if every collision of hard spheres 5 Å across did so, and at most kT/h. A barrier to rejoining, a change of spin or the need to line up makes the real rate lower, perhaps by powers of ten. It's the forward rate alone, in the high-pressure limit, so a small molecule at a reactor's pressure can be far slower, and a surface far faster. The rates aren't checked against measurements, and an error of 10 kJ/mol changes one 8-fold at 300 °C. The methods share their entropies, whose error can be tenfold too, and isn't in the spread.", "200 °C": {"log10_of_the_rate_per_s": {"ωB97M-V": -6.0, "PBE0-D3(BJ)": -4.5, "r²SCAN-D4": -5.1, "ωB97M(2)": -5.8, "CCSD(T)": -6.3}, "spread_across_methods_in_powers_of_ten": 1.8, "in_ωB97M-V": {"set_by": "the products' parting", "ΔH_kJ_per_mol": 228, "log10_of_the_prefactor_of_exp(−ΔH/RT)_per_s": 19.1}}, "300 °C": {"log10_of_the_rate_per_s": {"ωB97M-V": -1.7, "PBE0-D3(BJ)": -0.4, "r²SCAN-D4": -0.9, "ωB97M(2)": -1.5, "CCSD(T)": -1.9}, "spread_across_methods_in_powers_of_ten": 1.5, "in_ωB97M-V": {"set_by": "the products' parting", "ΔH_kJ_per_mol": 226, "log10_of_the_prefactor_of_exp(−ΔH/RT)_per_s": 18.9}}, "400 °C": {"log10_of_the_rate_per_s": {"ωB97M-V": 1.4, "PBE0-D3(BJ)": 2.4, "r²SCAN-D4": 2.0, "ωB97M(2)": 1.5, "CCSD(T)": 1.2}, "spread_across_methods_in_powers_of_ten": 1.2, "in_ωB97M-V": {"set_by": "the products' parting", "ΔH_kJ_per_mol": 224, "log10_of_the_prefactor_of_exp(−ΔH/RT)_per_s": 18.8}}}, "species": [{"species": "[In(OMe)3]2", "name": "trimethoxoindium dimer", "formula": "C6H18In2O6", "spin": "singlet", "starts_relaxed": {"by the learned potential": 72, "by DFT, until clearly higher": 3}, "in_PBE0-D3(BJ)": {"bonds_to_the_centre": [{"ligand": "OMe", "count": 2, "binds": "bridging", "distances_Å": {"In–O": [2.118, 2.142]}, "sum_of_those_bonds'_orders": 0.86, "ligand's_intrinsic_charge_e": -0.42}, {"ligand": "OMe", "count": 4, "distances_Å": {"In–O": 1.975}, "bond_order": 0.76, "relaxed_force_constant_N_per_m": 296, "ligand's_intrinsic_charge_e": -0.47}], "angles_degrees": {"O–In–O": [77, 105, 108, 114, 115, 127]}, "distance_between_the_centres_Å": 3.313, "bond_order_between_the_centres": 0.02, "centre's_charge_e": {"intrinsic": 1.37, "Bader": 1.91}, "dipole_moment_D": 1.63, "highest_filled_level_eV": -7.44, "orbital_gap_eV": 5.69, "zero_point_energy_kJ_per_mol": 654.5, "entropy_at_298_K_J_per_mol_K": 715, "strongest_harmonic_infrared_bands_[cm⁻¹,km/mol]": [[483, 267], [1081, 335], [1110, 318], [1118, 222], [2980, 200]], "atoms_Å": "In 0.000 0.000 0.000; C 0.342 2.806 -1.376; O -0.550 1.962 -0.660; H -0.066 3.054 -2.359; H 1.303 2.307 -1.526; H 0.511 3.729 -0.815; C -0.654 0.502 2.815; O 0.205 -0.200 1.954; H -1.696 0.164 2.741; H -0.325 0.330 3.844; H -0.644 1.586 2.640; C 0.783 -0.682 -2.731; O 1.221 -0.682 -1.394; H 0.325 0.266 -3.042; H 0.053 -1.478 -2.928; H 1.649 -0.857 -3.376; In -2.564 1.682 -1.254; C -2.974 -1.149 0.113; O -2.069 -0.231 -0.472; H -2.550 -1.585 1.021; H -3.909 -0.649 0.382; H -3.201 -1.958 -0.587; C -3.517 2.240 -4.028; O -2.440 1.838 -3.221; H -4.321 1.494 -4.057; H -3.150 2.368 -5.051; H -3.958 3.194 -3.713; C -3.846 2.488 1.280; O -4.003 2.430 -0.113; H -3.663 1.504 1.733; H -3.026 3.150 1.588; H -4.770 2.882 1.716"}}, {"species": "In(OMe)3", "name": "trimethoxoindium", "formula": "C3H9InO3", "spin": "singlet", "starts_relaxed": {"by the learned potential": 32, "by DFT, until clearly higher": 2}, "in_PBE0-D3(BJ)": {"bonds_to_the_centre": [{"ligand": "OMe", "count": 3, "distances_Å": {"In–O": 1.973}, "bond_order": 0.78, "relaxed_force_constant_N_per_m": 299, "ligand's_intrinsic_charge_e": -0.46}], "angles_degrees": {"O–In–O": [120]}, "centre's_charge_e": {"intrinsic": 1.39, "Bader": 1.83}, "dipole_moment_D": 0.05, "highest_filled_level_eV": -7.66, "orbital_gap_eV": 5.77, "zero_point_energy_kJ_per_mol": 323.7, "entropy_at_298_K_J_per_mol_K": 454, "strongest_harmonic_infrared_bands_[cm⁻¹,km/mol]": [[556, 169], [1103, 667], [2996, 301], [3053, 131], [3079, 96]], "atoms_Å": "In 0.000 0.000 0.000; C 1.529 0.090 -2.541; O 0.370 0.520 -1.867; H 1.494 0.489 -3.559; H 2.450 0.452 -2.070; H 1.597 -1.002 -2.612; C -2.568 1.470 0.232; O -1.627 0.662 0.899; H -3.110 0.921 -0.547; H -2.119 2.355 -0.233; H -3.300 1.815 0.968; C 1.034 -1.570 2.297; O 1.265 -1.163 0.970; H 1.894 -2.162 2.624; H 0.140 -2.198 2.395; H 0.927 -0.726 2.988"}}], "notes_on_the_results": {"remarks": ["The dimer is bridged by 2 OMe."]}, "run_times": ["search over shapes, conformers and spins, with the learned potential OrbMol-v2, 2 runs (16 to 32 atoms): 79 to 703 s each on 4 vCPUs (AMD EPYC).", "PBE0-D3(BJ) relaxations and vibrations, in the DFT code (32 atoms): 1,120 s on 16 vCPUs (AMD EPYC).", "single points in four functionals, with PBE0's charges and bond orders, in the DFT code (32 atoms): 229 s on 16 vCPUs (AMD EPYC).", "PBE0-D3(BJ) relaxations and vibrations, in the DFT code (16 atoms): 153 s on 8 vCPUs (AMD EPYC).", "single points in four functionals, with PBE0's charges and bond orders, in the DFT code (16 atoms): 74 s on 8 vCPUs (AMD EPYC).", "PBE0 single points without and with spin–orbit coupling, in the DFT code (32 atoms): 28 s on 16 vCPUs (AMD EPYC).", "CCSD(T) in a triple-zeta basis, and MP2 in a quadruple-zeta one, in the DFT code (32 atoms): 66 s on one H200.", "PBE0 single points without and with spin–orbit coupling, in the DFT code (16 atoms): 14 s on 4 vCPUs (AMD EPYC).", "CCSD(T) in a triple-zeta basis, and MP2 in a quadruple-zeta one, in the DFT code (16 atoms): 234 s on 16 vCPUs (AMD EPYC)."]}